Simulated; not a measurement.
{"material": "amorphous SiO₂/largely crystalline HfO₂ with an oxide layer of 75% Rb and 25% Ta", "family": "dipole layers between amorphous silica and largely crystalline hafnia", "design": {"dopant": "Ta", "codopant": "Rb", "share": 75}, "added_cations_1e14_per_cm2": {"Rb": 5.44, "Ta": 1.81}, "method": "Learned potentials made this structure. NEP89 quenched the two films, and PET-MAD relaxed them, and then, with every mass set to 25 u, melted the middle of the stack at 5000 K, held it at 3200 K for 4.5 ps, cooled it to 1400 K in 9 ps and then to 100 K, and relaxed it. r²SCAN at 500 eV (PAW, Γ point, dipole correction) then relaxed it for up to 12 steps, towards 0.12 eV/Å. Atoms tagged 0 stayed where the potentials put them, and those tagged 2 moved as one body. The undoped stacks' and crystalline oxides' values were calculated beforehand in the DFT code, with the same PAW files. A threshold shift is the vacuum step of a blank, which is the same stack with a layer of HfO₂, less this stack's.", "check_against_measurements": "This method missed its check: for six elements, differences between mean shifts were 0.32 V off, where 0.25 was allowed and predicting no change gives 0.44. That supports a large change's direction, and not its size. The other quantities are unchecked. No measured shift was compared for Rb.", "limits": "There is no silicon channel, gate metal or fixed charge, and the layer was put at the interface by hand. The potentials have no explicit long-range electrostatics. PET-MAD's energies favour large dipoles more than r²SCAN's do, so it probably exaggerates differences between layers. The slab's free faces can set its gap. The melt's height is fixed by an assumed volume for each oxide, which the added thickness mostly repeats.", "note": "This is one small glass. Its step scatters from glass to glass by 0.6 to 1.2 V, depending on the layer, so only the mean of many is a prediction. A state's shares are as the DFT code divides it among the atoms, and another division would give other shares.", "zero_of_the_shifts": "The blank only adds HfO₂ to HfO₂, which should shift nothing, yet its vacuum step lies 0.26 ± 0.05 V from that of the stack with no layer, for an unknown cause. So the zero of these shifts is unsure by about that much, and those from the blank were mostly more negative than the measured ones.", "threshold_shift_of_all_cells_V": {"mean": -1.514, "standard_error": 0.102, "cells": 122, "mean_from_the_stack_with_no_layer": -1.242}, "r2SCAN": {"vacuum_step_hafnia_less_silica_eV": -1.361, "slab_gap_eV": 2.042, "highest_filled_state_shares": {"O": 0.95, "Si": 0.04, "Hf": 0.0, "Ta": 0.0, "Rb": 0.01}, "lowest_empty_state_shares": {"O": 0.36, "Si": 0.01, "Hf": 0.1, "Ta": 0.52, "Rb": 0.0}, "threshold_shift_V": 0.395, "largest_force_left_eV_per_angstrom": 0.091, "dopants": {"Rb": {"effective_coordination_number": 6.48, "oxygen_bond_angstrom": 2.959, "share_of_its_oxygens_on_Si": 0.86, "share_of_its_oxygens_on_Hf": 0.25}, "Ta": {"effective_coordination_number": 4.79, "oxygen_bond_angstrom": 1.912, "share_of_its_oxygens_on_Si": 0.2, "share_of_its_oxygens_on_Hf": 0.8}}, "Si_O_Si_bridges": 43, "oxygens_on_one_Si": 11, "O_O_bonds": 0}, "HSE06_on_that_structure": {"vacuum_step_hafnia_less_silica_eV": -1.436, "slab_gap_eV": 3.218}, "structure_from_the_learned_potentials": {"cell_angstrom": [10.5, 10.5, 29.0], "elements": "O Si Si Si O O O Si O O O O O O O Si O O Si Si O O Si O O Si O O Si O Si O Si O Si O O O Si O O O O O Si Si O O O Si O O O O Si O O Si O O O O O Si O Si O Si Si Si O O O O Hf O O O Hf Hf O Hf O Hf Hf O O Hf O O O O Hf O O O O Hf Hf O O O Hf O O Hf O O O O Hf O Hf Hf O O Hf Hf Hf O O O O O O O O O Hf O O Hf Hf Hf Hf O O O O Hf O O O O Ta O O Rb O O Rb O O Rb O Rb Rb Rb O Ta", "tags": "0001010110010101001110110111000101111000000100001001010101111010110001011212121111122222121211121222222211212221121212112122121111212212112221111111111111111111", "positions_angstrom": [[7.743, 0.365, 5.346], [9.655, 6.299, 7.964], [7.18, 1.645, 6.221], [9.237, 7.02, 11.161], [1.966, 5.513, 5.548], [2.401, 3.385, 9.458], [10.245, 7.582, 7.179], [0.221, 10.437, 10.972], [1.472, 1.11, 10.82], [6.762, 8.245, 5.151], [7.498, 1.3, 7.799], [10.455, 3.064, 10.194], [8.402, 5.485, 7.314], [6.352, 9.952, 12.415], [0.429, 5.288, 7.886], [9.455, 2.439, 11.345], [3.124, 0.401, 6.572], [3.268, 7.054, 7.31], [3.31, 6.961, 13.301], [7.423, 4.596, 12.077], [0.107, 7.24, 12.067], [9.973, 4.476, 5.594], [5.304, 6.442, 10.894], [4.106, 6.414, 11.98], [5.882, 6.712, 7.139], [0.766, 8.425, 13.005], [9.825, 0.394, 14.759], [10.137, 2.493, 12.856], [1.796, 0.036, 7.442], [5.55, 1.588, 6.021], [4.544, 6.226, 7.897], [0.176, 9.255, 9.964], [3.195, 3.532, 7.988], [9.42, 6.638, 9.56], [9.255, 2.636, 16.837], [6.236, 5.146, 11.058], [9.901, 2.83, 15.37], [1.057, 1.199, 8.336], [6.973, 10.341, 8.348], [4.412, 6.795, 5.012], [4.245, 4.676, 7.514], [9.366, 8.758, 5.16], [4.045, 2.17, 8.097], [2.591, 5.786, 14.029], [7.913, 9.271, 5.74], [8.308, 4.665, 5.917], [7.144, 5.593, 5.113], [2.264, 9.379, 8.487], [8.055, 3.22, 11.377], [2.872, 6.86, 5.732], [5.365, 10.351, 7.99], [4.514, 6.315, 9.479], [7.734, 9.245, 7.389], [7.115, 10.024, 9.883], [6.051, 6.814, 5.527], [9.349, 0.863, 11.022], [7.751, 3.126, 5.891], [0.02, 1.77, 14.274], [3.986, 0.173, 15.575], [0.475, 9.925, 12.512], [2.37, 8.206, 12.794], [1.903, 3.441, 6.976], [8.401, 8.354, 11.458], [0.908, 4.65, 6.454], [5.993, 7.871, 10.81], [6.98, 9.127, 11.26], [0.64, 10.018, 6.471], [0.274, 8.526, 5.98], [4.538, 0.976, 7.139], [1.226, 2.195, 9.601], [1.712, 7.989, 5.342], [8.616, 5.723, 11.919], [8.855, 4.05, 19.992], [2.15, 5.825, 22.167], [10.039, 2.356, 19.932], [10.123, 2.33, 21.96], [2.788, 1.876, 18.307], [2.151, 9.326, 22.17], [4.526, 2.058, 19.758], [4.767, 5.719, 19.834], [8.48, 6.362, 18.876], [10.133, 5.722, 19.846], [0.562, 8.947, 17.983], [3.617, 9.324, 23.567], [6.281, 0.581, 22.465], [7.396, 2.332, 22.168], [4.869, 5.83, 21.983], [6.281, 7.579, 22.466], [8.276, 3.894, 17.037], [4.912, 0.578, 23.94], [5.619, 8.213, 16.791], [7.727, 4.081, 23.984], [1.926, 0.029, 18.836], [0.911, 4.027, 20.196], [1.288, 0.402, 16.802], [7.394, 9.331, 22.17], [6.056, 5.83, 18.17], [3.617, 2.324, 23.567], [8.874, 2.329, 23.548], [10.166, 7.58, 23.915], [7.725, 0.582, 23.983], [10.122, 5.829, 21.96], [3.616, 5.824, 23.565], [4.868, 9.33, 21.984], [1.637, 1.811, 14.413], [2.659, 1.635, 16.121], [2.469, 7.574, 23.984], [8.444, 1.263, 19.662], [2.469, 4.074, 23.983], [4.912, 7.576, 23.941], [1.037, 0.575, 22.448], [3.632, 3.874, 19.748], [1.81, 7.4, 18.327], [1.037, 4.074, 22.445], [4.436, 7.779, 14.228], [2.468, 0.574, 23.988], [7.342, 4.381, 18.735], [8.874, 5.828, 23.548], [2.162, 4.087, 18.337], [3.242, 5.925, 18.486], [10.167, 4.076, 23.916], [0.95, 7.247, 20.195], [10.164, 0.579, 23.916], [4.912, 4.078, 23.942], [5.611, 7.562, 20.196], [4.87, 2.331, 21.984], [6.071, 0.688, 20.393], [8.62, 8.404, 16.597], [4.923, 9.476, 19.839], [2.695, 8.036, 16.464], [2.151, 2.323, 22.17], [7.304, 7.693, 17.883], [1.036, 7.576, 22.446], [8.872, 9.329, 23.548], [10.26, 9.446, 16.098], [7.396, 5.83, 22.169], [0.715, 5.627, 18.062], [5.141, 0.332, 18.214], [7.727, 7.579, 23.982], [6.281, 4.08, 22.466], [10.122, 9.329, 21.96], [0.746, 0.727, 20.209], [3.46, 0.443, 20.269], [2.752, 3.618, 16.488], [7.078, 0.811, 18.492], [3.138, 8.822, 19.014], [10.484, 2.686, 17.933], [3.912, 10.103, 10.681], [6.92, 4.316, 13.532], [8.326, 1.25, 17.007], [2.62, 3.642, 12.375], [7.111, 9.369, 18.869], [6.214, 2.586, 18.432], [10.234, 5.544, 14.755], [6.088, 4.261, 20.356], [1.814, 7.174, 9.734], [5.102, 5.073, 15.488], [7.04, 1.445, 13.939], [0.372, 8.306, 14.587], [4.194, 8.791, 15.784]]}, "structure_after_r2SCAN": {"cell_angstrom": [10.5, 10.5, 29.0], "elements": "O Si Si Si O O O Si O O O O O O O Si O O Si Si O O Si O O Si O O Si O Si O Si O Si O O O Si O O O O O Si Si O O O Si O O O O Si O O Si O O O O O Si O Si O Si Si Si O O O O Hf O O O Hf Hf O Hf O Hf Hf O O Hf O O O O Hf O O O O Hf Hf O O O Hf O O Hf O O O O Hf O Hf Hf O O Hf Hf Hf O O O O O O O O O Hf O O Hf Hf Hf Hf O O O O Hf O O O O Ta O O Rb O O Rb O O Rb O Rb Rb Rb O Ta", "tags": "0001010110010101001110110111000101111000000100001001010101111010110001011212121111122222121211121222222211212221121212112122121111212212112221111111111111111111", "positions_angstrom": [[7.743, 0.365, 5.346], [9.655, 6.299, 7.964], [7.18, 1.645, 6.221], [9.43, 7.455, 11.069], [1.966, 5.513, 5.548], [2.409, 3.337, 9.47], [10.245, 7.582, 7.179], [0.059, 10.423, 11.086], [1.332, 0.996, 10.756], [6.762, 8.245, 5.151], [7.498, 1.3, 7.799], [10.45, 3.064, 10.12], [8.402, 5.485, 7.314], [6.312, 10.191, 12.404], [0.429, 5.288, 7.886], [9.476, 2.546, 11.326], [3.124, 0.401, 6.572], [3.268, 7.054, 7.31], [3.469, 7.222, 13.294], [7.692, 4.925, 12.011], [0.198, 7.426, 12.231], [9.973, 4.476, 5.594], [5.345, 6.594, 10.884], [4.179, 6.477, 12.01], [5.882, 6.712, 7.139], [0.951, 8.588, 13.078], [10.089, 0.723, 14.789], [10.28, 2.648, 12.767], [1.796, 0.036, 7.442], [5.55, 1.588, 6.021], [4.544, 6.226, 7.897], [-0.254, 9.035, 10.356], [3.195, 3.532, 7.988], [9.447, 6.786, 9.5], [9.46, 3.04, 16.698], [6.436, 5.442, 11.059], [10.087, 3.222, 15.226], [1.057, 1.199, 8.336], [6.973, 10.341, 8.348], [4.412, 6.795, 5.012], [4.245, 4.676, 7.514], [9.366, 8.758, 5.16], [4.045, 2.17, 8.097], [2.722, 6.156, 14.144], [7.913, 9.271, 5.74], [8.308, 4.665, 5.917], [7.144, 5.593, 5.113], [2.264, 9.379, 8.487], [8.135, 3.415, 11.392], [2.872, 6.86, 5.732], [5.365, 10.351, 7.99], [4.555, 6.322, 9.484], [7.734, 9.245, 7.389], [7.174, 10.069, 9.885], [6.051, 6.814, 5.527], [9.265, 0.947, 11.12], [7.751, 3.126, 5.891], [0.233, 2.09, 14.229], [4.318, 0.61, 15.37], [0.504, 10.058, 12.609], [2.535, 8.444, 12.704], [1.903, 3.441, 6.976], [8.204, 8.359, 11.667], [0.908, 4.65, 6.454], [5.816, 8.111, 10.808], [6.91, 9.26, 11.304], [0.64, 10.018, 6.471], [0.274, 8.526, 5.98], [4.538, 0.976, 7.139], [1.212, 2.164, 9.594], [1.712, 7.989, 5.342], [8.927, 5.933, 11.74], [9.144, 4.426, 19.869], [2.425, 6.22, 22.046], [10.307, 2.724, 19.798], [10.398, 2.725, 21.84], [3.043, 2.277, 18.236], [2.426, 9.72, 22.049], [4.768, 2.448, 19.649], [5.053, 6.117, 19.712], [8.747, 6.741, 18.803], [10.431, 6.1, 19.719], [0.882, 9.331, 17.947], [3.891, 9.719, 23.447], [6.556, 0.976, 22.345], [7.671, 2.727, 22.048], [5.143, 6.225, 21.863], [6.556, 7.974, 22.345], [8.514, 4.324, 16.914], [5.186, 0.973, 23.82], [5.99, 8.636, 16.578], [8.002, 4.476, 23.864], [2.236, 0.404, 18.763], [1.194, 4.395, 20.065], [1.623, 0.754, 16.722], [7.668, 9.726, 22.05], [6.324, 6.233, 18.052], [3.891, 2.719, 23.447], [9.148, 2.724, 23.428], [10.44, 7.974, 23.794], [8.0, 0.977, 23.862], [10.397, 6.223, 21.84], [3.89, 6.219, 23.445], [5.143, 9.725, 21.864], [1.848, 2.187, 14.349], [2.954, 2.0, 16.006], [2.743, 7.969, 23.863], [8.713, 1.642, 19.503], [2.743, 4.469, 23.863], [5.187, 7.971, 23.82], [1.312, 0.969, 22.328], [3.923, 4.287, 19.642], [2.129, 7.781, 18.224], [1.311, 4.469, 22.325], [4.648, 8.086, 14.097], [2.743, 0.969, 23.868], [7.628, 4.803, 18.636], [9.148, 6.223, 23.427], [2.472, 4.485, 18.209], [3.552, 6.306, 18.342], [10.442, 4.471, 23.796], [1.256, 7.615, 20.087], [10.439, 0.974, 23.795], [5.187, 4.473, 23.821], [5.94, 7.95, 20.088], [5.144, 2.726, 21.864], [6.336, 1.099, 20.272], [8.928, 8.747, 16.576], [5.206, 9.862, 19.738], [3.095, 8.571, 16.434], [2.426, 2.718, 22.049], [7.557, 8.088, 17.81], [1.311, 7.97, 22.325], [9.147, 9.724, 23.428], [10.576, 9.775, 16.084], [7.67, 6.225, 22.048], [1.013, 6.018, 17.958], [5.348, 0.738, 18.103], [8.001, 7.974, 23.862], [6.556, 4.475, 22.346], [10.396, 9.724, 21.84], [1.027, 1.115, 20.101], [3.734, 0.827, 20.191], [3.09, 3.966, 16.395], [7.304, 1.226, 18.359], [3.425, 9.16, 19.016], [10.685, 3.027, 17.79], [3.895, 10.32, 10.617], [7.277, 4.731, 13.523], [8.478, 1.694, 16.854], [2.175, 4.271, 12.283], [7.323, 9.782, 18.744], [6.462, 2.999, 18.34], [9.657, 6.005, 14.615], [6.379, 4.682, 20.247], [1.854, 7.266, 9.723], [5.337, 5.419, 15.356], [7.186, 1.73, 13.824], [0.69, 8.536, 14.688], [4.55, 9.22, 15.587]]}, "run_times": ["melt and quench of 2 cells with the learned potential PET-MAD, 64 runs (160 atoms): 2,483 to 6,581 s each on 4 vCPUs (AMD EPYC, Intel Xeon).", "r²SCAN relaxation, 122 runs (160 atoms): 119 to 1,539 s each on 16 vCPUs (AMD EPYC, Intel Xeon).", "HSE06 single point, 3 runs (160 atoms): 380 to 467 s each on 16 vCPUs (AMD EPYC)."]}